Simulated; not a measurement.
{"formula": "Ca2SiO4", "space_group": "I4/mmm", "property": "surface energy and band edges", "of": {"face": "(1 0 1)", "terminations": ["half a plane of O, with SiO at 0.53 Å beneath it as cut", "half a plane of O, with Ca at 0.68 Å beneath it as cut"]}, "method": {"name": "r²SCAN on a slab", "program": "dft"}, "notes": ["The cut leaves half of one plane on each side, and a face that ends in a whole plane can have very different values.", "The cut breaks 29.9 Ca–O (2.31 to 2.52 Å) and 6.9 Si–O (1.78 to 1.81 Å) bonds per nm², for the two new faces together.", "The slab's two sides differ, so its energy and stress are their means, and any pair of numbers is in the order of the terminations.", "The slab is bare and stoichiometric. A learned potential (PET-OMat) chose its cut.", "The remaining notes are on the crystal's structure and ground state.", "The gap in r²SCAN is typically 20 to 30% too narrow, by our tests."], "caution": "Some of these results are doubtful; see the notes after them.", "structure": {"cell": {"a": 3.567, "c": 11.637}, "sites": [["Ca", "4e", 0, 0, 0.3538], ["Si", "2a", 0, 0, 0], ["O", "4c", 0, 0.5, 0], ["O", "4e", 0, 0, 0.1553]], "relaxed_in": "r²SCAN", "starting_structure": "a calculated one from the Materials Project", "slab": {"atoms": 84, "thickness_A": 20.5, "surface_cell": {"a": 6.34, "b": 7.13, "gamma": 73.7}}}, "values": {"mean_surface_energy_J_per_m2": null, "ionisation_energy_eV": null, "electron_affinity_eV": null}, "ground_state": {"method": "r²SCAN", "program": "dft", "energy_above_hull_meV_per_atom": 153, "magnetic_order": "none"}, "notes_on_the_results": {"notes": ["As cut, the slab has an electric field inside, from a polar cut or from charge that passes between its sides, and it wasn't relaxed. Another termination of this face needn't have one. Such a field tilts a slab's levels, and makes its energy depend on its thickness. So its figures are unreliable, and none is given as a value.", "The remaining notes are on the crystal's structure and ground state.", "The crystal lies 153 meV per atom above another structure of this formula, a measured one (COD 9014595) in space group Pnma."], "on_the_method": {"known_error": "None applies, since it gives no value."}}, "run_times": {"this_property": ["The learned potential PET-OMat, first guess at the structure, which DFT may not use (7 atoms): 7 s on 4 vCPUs (Intel Xeon).", "The learned potential PET-OMat, screening and relaxations of candidate slabs, 3 runs (at most 128 atoms): from 63 s (1 face) to 6.3 min (13 faces) on 16 vCPUs (AMD EPYC), summing to 8.8 min.", "r²SCAN relaxation in a fixed cell (21 atoms, 25 k-points, cell with vacuum, 4 steps): 10 s on 4 vCPUs (AMD EPYC).", "r²SCAN relaxation in a fixed cell, 5 runs (cell with vacuum): from 9 s (28 atoms, 25 k-points, 2 steps) to 67 s (84 atoms, 9 k-points, 9 steps) on 16 vCPUs (AMD EPYC), summing to 2.5 min.", "r²SCAN single point, 8 runs: from 5 s (7 atoms, 180 k-points) to 33 s (35 atoms, 16 k-points, cell with vacuum) on 4 vCPUs (AMD EPYC), summing to 1.9 min.", "r²SCAN single point, 8 runs: from 11 s (56 atoms, 4 k-points, cell with vacuum) to 3.8 min (84 atoms, 72 k-points, cell with vacuum) on 16 vCPUs (AMD EPYC), summing to 7.2 min.", "r²SCAN single point with band energies, 3 runs (cell with vacuum): from 11 s (28 atoms, 36 k-points, bands at 28 k-points) to 1.7 min (84 atoms, 12 k-points, bands at 20 k-points) on 16 vCPUs (AMD EPYC), summing to 2.8 min.", "r²SCAN single point with band energies, 2 runs (7 atoms, bands at 1 k-point): 4 s (64 k-points) and 5 s (147 k-points) on 4 vCPUs (AMD EPYC).", "HSE06 single point with band energies (7 atoms, 64 k-points, bands at 2 k-points): 6 s on 16 vCPUs (AMD EPYC).", "HSE06 single point, 3 runs (cell with vacuum): from 16 s (21 atoms, 16 k-points) to 38 s (56 atoms, 4 k-points) on 16 vCPUs (AMD EPYC), summing to 80 s.", "Together these used 6.2 vCPU-hours.", "These runs were for 4 cuts of its faces together."]}}